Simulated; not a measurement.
{"what": "Modifying a surface, as before an etch: N replaced by 3 Br, on bare GaN(10-10)", "coverage": "2 exchanges in the cell, which is 2.0 per nm², or 1/3 for each (1×1) cell of the unreconstructed face", "series": "The coverage changes, through 1, 2, 3 and 4 in the cell.", "method": "Plane-wave PAW DFT in our DFT code, with a smooth cutoff centred on 570 eV, a Γ-centred 2×2 mesh, a dipole correction, and Gaussian smearing of 0.02 eV, extrapolated to zero. Slabs and gases were relaxed in r²SCAN+rVV10. RPBE, rev-vdW-DF2 and HSE06 are single points on the r²SCAN+rVV10 structures and lattice, and of those only rev-vdW-DF2 has dispersion. The cell keeps the untreated lattice, so a modified layer can be strained. Energies have no zero-point, thermal or spin–orbit terms, and none is a barrier. Each slab's energy had a search for lower electronic states, spin-polarised ones included (a lighter one in HSE06). Each gas is the lowest of a few shapes, in each functional's own lowest spin, which needn't be the measured ground state.", "starting_surface": "Ga₄₈N₄₈, over 98.6 Å². The slab was cut from the bulk crystal, with 4 bilayers and a bare, relaxed back. The lowest 2 are held.", "search": "Basin hopping with short anneals, on the learned potentials PET-MAD-XS and PET-MAD-S (1.6), which have no spin, tried 7,074 structures, with the added atoms on the surface, in its bonds and beneath it. From the lowest, 200 more were tried on another learned potential. The lowest structures on like materials, at a lower coverage (repeated at other sites) and with other added elements were also tried here, first on a learned potential. The surface's own atoms could move, but none was added or lost beyond the exchange, which fixes only the net composition. A structure didn't count if a molecule had come off, if two like added atoms had bonded, if one lay among the held atoms, or if it stood over 6 Å above the starting top. DFT calculated 20 of them and relaxed 17, with PET-MAD-S choosing the optimiser's steps. The lowest in this cell needn't be the real surface's form, nor one that it can reach.", "known_errors": "This surface's values haven't been checked against measurements. On elemental metals, r²SCAN+rVV10 overbound 14 measured adatoms by a mean 12% of their bonds (0.41 eV), and RPBE erred by 5%. Against nine measured enthalpies of reactions among main-group gases, the bare electronic energies were off by a mean 2% (0.16 eV) in r²SCAN+rVV10, 8% in RPBE, 5% in rev-vdW-DF2 and 2% in HSE06. Against four of tungsten's fluorides, which also lack spin–orbit coupling, r²SCAN+rVV10 overbound by a mean 7% (0.9 eV). Removal energies haven't been checked against measurements, and aren't etch rates. They can jump by several eV between coverages, with how well the hole heals. Of about 1,600 whose remaining atoms another calculation also reached, a fifth were over 10% lower with the rest in its lowest known form. RPBE's removal energies can be far below the others'. In one test each on Si, TiN and HfO₂, relaxing the slabs in RPBE at its own volume raised them by 1, 5 and 19% (up to 0.65 eV), which closed under a fifth of that difference. A second search, twice as hard and from another seed, ended over 0.05 eV a cell above or below the first in 3 of 78 plain overlayers, and in 33 of 76 rebuilt layers. Those 33 differed by a median 3% of the mean reaction energy (0.04 eV), and four by over 10%. On the same structures and one k-point, VASP differed from our DFT code by a mean 0.7% in both 173 reaction energies (0.01 eV) and 100 removal energies (0.03 eV). Lower structures can still have been missed. A rebuilt layer's shift of levels depends on the structure that its search ended in, which all the methods share. In 76 such layers a second search moved it by a mean 22% (0.24 eV) in r²SCAN+rVV10, and by up to 2 eV, with a change of sign. It moved 78 plain overlayers' shifts by a mean 4%, and seven of those by 0.05 to 0.5 eV.", "lowest_structure_in_r²SCAN+rVV10": "Back bonds broken in the cell, besides those of the atoms that were exchanged: 0. Added atoms that lie beneath a neighbour: 0. Atoms other than H, N, O, S and halogens that lie over 1.2 Å from the starting places that they best match: 2 Ga (up to 1.3 Å). New bonds among the surface's own atoms: 2 Ga–N.", "reaction_energies_eV (negative is downhill)": [{"reaction": "N(surface) + 3 HBr(g) → 3 Br(surface) + NH₃(g)", "mean_from_the_starting_surface": {"r²SCAN+rVV10": -4.56, "RPBE": -3.17, "rev-vdW-DF2": -4.12, "HSE06": -3.95}, "methods_on_its_sign": "they agree", "mean_from_1_to_2_in_the_cell": {"r²SCAN+rVV10": -4.36, "RPBE": -2.88, "rev-vdW-DF2": -3.97, "HSE06": -3.64}}, {"reaction": "N(surface) + 3/2 Br₂(g) → 3 Br(surface) + 1/2 N₂(g)", "mean_from_the_starting_surface": {"r²SCAN+rVV10": -5.14, "RPBE": -3.79, "rev-vdW-DF2": -4.6, "HSE06": -4.47}, "methods_on_its_sign": "they agree"}], "taking_off_an_atom": {"about": "The energy to take one atom of the surface into the gas, alone or with ligands from within 5 Å. PET-MAD-S ranked up to 12 unlike atoms that have enough within that reach, mostly with only their own and the nearest others, and DFT relaxed what the easiest of those left behind. That had no further search, so each value is an upper bound on its reaction's energy in this cell. A lone atom was taken from a modified site. Bonds and moves are net changes, since a like atom can drop into the hole. Only these products were tried.", "from_this_surface": [{"leaves_as": "GaBr₃(g)", "its_unpaired_electrons_in_r²SCAN+rVV10": 0, "energy_eV": {"r²SCAN+rVV10": 4.81, "RPBE": 1.71, "rev-vdW-DF2": 4.09, "HSE06": 3.41}, "methods_on_the_sign": "they agree", "bonds_cut": {"Ga–N": 2, "Ga–Br": 3}, "net_bonds_gained_by_the_rest": {"Ga–Br": -1}, "its_ligands": "It had 2 of its 3 ligands, and took 1 from other atoms.", "atoms_tried": 12, "largest_move_of_the_rest_Å": 1.39}]}, "the_modified_layer": {"about": "All in r²SCAN+rVV10, as means over each group. For the surface's own atoms, two numbers are the values before and after the modification. Bonds are judged by distance. A back bond joins two of the starting surface's atoms, other than H and terminal groups, and counts as broken once it's 25% longer or another atom has gone into it. ICOHP (more negative for a stronger covalent bond, and not a bond energy) and the bond order ICOBI come from our DFT code's own, still provisional projection, and compare only between bonds of the same elements. Bader's charges are left out where their basins are in doubt. Löwdin's depend on the projection, and show only trends.", "added_atoms": [{"atoms": "4 Br, bonded to 2 Ga", "height_over_those_Å": 1.8, "Bader_charge_e": -0.5, "Löwdin_charge_e": 0.01, "Br–Ga": {"length_Å": 2.498, "range_Å": [2.4, 2.69], "ICOHP_eV": -4.08, "ICOBI": 0.58}}, {"atoms": "2 Br, bonded to 1 Ga", "height_over_those_Å": 2.27, "Bader_charge_e": -0.54, "Löwdin_charge_e": -0.2, "Br–Ga": {"length_Å": 2.307, "ICOHP_eV": -6.56, "ICOBI": 0.92}}], "lowest_and_highest_added_atom_over_the_starting_top_Å": [0.65, 2.55], "mean_distance_to_the_nearest_like_added_atom_Å": {"Br": 3.42}, "the_surface's_atoms": [{"atoms": "8 Ga, bonded to 1 Br of the added atoms", "rise_Å": 0.24, "Bader_charge_e": [1.59, 1.61], "change_of_Löwdin_charge_e": -0.11, "back_bonds_an_atom": {"before": 3.2, "kept": 2.8, "lost_in_the_exchange": 0.5, "new": {"N": 0.2}}, "kept_back_bonds": {"to": "N", "length_Å": [1.895, 1.932], "ICOHP_eV": [-6.27, -5.77], "ICOBI": [0.773, 0.701]}}, {"atoms": "1 Ga, bonded to 2 Br of the added atoms", "rise_Å": -0.09, "Bader_charge_e": [1.68, 1.53], "change_of_Löwdin_charge_e": -0.2, "back_bonds_an_atom": {"before": 4.0, "kept": 2.0, "lost_in_the_exchange": 2.0}, "kept_back_bonds": {"to": "N", "length_Å": [1.987, 1.907], "ICOHP_eV": [-4.99, -6.16], "ICOBI": [0.574, 0.775]}}], "broken_back_bonds_in_the_cell": 0}, "levels_eV": {"about": "The edges are the highest filled and lowest empty levels on the mesh, from the vacuum over the top face. The whole slab's are often states of its untreated back, so the upper half's take only levels with a third or more of their weight above about the starting slab's middle, and can jump by 1 eV or more as a level crosses that share. They are a thin slab's, which may be surface states, and aren't the bulk's ionisation energy or electron affinity.", "edges": {"r²SCAN+rVV10": {"before": {"whole_slab": [-5.87, -3.91], "upper_half": [-5.87, -3.91]}, "after": {"whole_slab": [-6.82, -4.95], "upper_half": [-6.82, -4.07]}}, "HSE06": {"before": {"whole_slab": [-6.27, -3.46], "upper_half": [-6.27, -3.46]}, "after": {"whole_slab": [-7.38, -4.66], "upper_half": [-7.38, -3.79]}}}, "rise_of_the_vacuum_level_over_the_held_atoms'_potential": {"r²SCAN+rVV10": 1.21, "RPBE": 1.22, "rev-vdW-DF2": 1.07, "HSE06": 1.37}}, "other_structures": {"others_that_r²SCAN+rVV10_relaxed_to_within_0.01_to_0.2_eV_a_cell": 6, "some_with_other_sites_or_bonds (which needn't be the next lowest)": [{"r²SCAN+rVV10_energy_above_this_one_eV_a_cell": 0.03, "added_atoms": "3 Br bonded to 1 Ga; 3 Br bonded to 2 Ga. Broken bonds of the surface's own: 0. New ones: 2."}, {"r²SCAN+rVV10_energy_above_this_one_eV_a_cell": 0.48, "added_atoms": "4 Br bonded to 2 Ga; 2 Br bonded to 1 Ga. Broken bonds of the surface's own: 2. New ones: 3."}]}, "structure": {"about": "Relaxed in r²SCAN+rVV10, in Cartesian Å, and without its 48 deepest atoms.", "cell": [[10.845, 0.0, 0.0], [-4.937, 9.095, 0.0], [0.0, 0.0, 29.0]], "added": ["Br 8.93 0.92 13.68", "Br 6.00 6.01 13.55", "Br 1.92 3.19 13.24", "Br -0.88 8.14 13.20", "Br -0.78 4.79 11.83", "Br 7.22 3.20 11.78"], "others": ["Ga 8.71 0.61 11.41", "Ga 0.72 2.20 11.34", "Ga 5.61 6.27 11.28", "Ga -2.32 7.83 11.20", "Ga 5.35 0.05 11.11", "N 2.03 6.21 11.11", "Ga 2.81 4.55 11.10", "N 4.48 1.68 11.06", "N 1.63 0.36 11.01", "N 4.72 7.92 10.96", "N 7.12 0.11 10.36", "N -0.85 1.64 10.35", "N -3.45 6.42 10.34", "N 4.62 4.81 10.33", "Ga 8.26 4.74 10.25", "Ga 5.37 3.04 10.24", "Ga 0.43 6.22 10.21", "Ga 3.06 7.44 10.18", "N -0.65 7.80 10.15", "N 1.92 3.16 10.14", "Ga 2.92 1.48 10.11", "Ga -4.87 8.99 10.06", "Ga -1.23 2.28 8.54", "N -2.18 4.02 8.52", "Ga 6.83 0.77 8.50", "N 5.90 2.50 8.43", "Ga 4.34 5.32 8.41", "N 0.60 5.50 8.40", "Ga 1.54 3.79 8.38", "Ga -3.70 6.84 8.38", "Ga -0.91 8.34 8.32", "N 3.41 7.01 8.32", "N 3.11 0.94 8.27", "N -4.62 8.52 8.25", "N 8.51 1.00 7.54", "Ga 6.98 3.79 7.51", "N 6.05 5.50 7.50", "Ga -1.08 5.30 7.50", "N 0.42 2.49 7.49", "N 0.82 8.56 7.49", "N 3.26 4.00 7.48", "Ga 4.20 2.29 7.47", "Ga 1.70 6.83 7.47", "Ga 4.48 8.36 7.47", "N -2.01 7.00 7.46", "Ga 1.38 0.80 7.45"]}, "run_times": ["r²SCAN+rVV10 relaxation of the starting surface in our DFT code, with other functionals' single points (96 atoms): 776 s on 16 vCPUs (AMD EPYC).", "r²SCAN+rVV10 relaxations of a gas in our DFT code, with other functionals' single points, 5 runs (2 to 4 atoms): 56 to 321 s each on 8 vCPUs (AMD EPYC, Intel Xeon).", "relaxations with the treatment undone, on the learned potential PET-MAD-S (1.6): 167 s on 16 vCPUs (AMD EPYC 9755).", "HSE06 single points in our DFT code, from r²SCAN+rVV10's states, 2 runs (96 to 100 atoms): 29 to 49 s each on one H100.", "basin hopping on the learned potentials PET-MAD-XS and PET-MAD-S (1.6), 2 runs (100 atoms): 1,435 to 1,544 s each on 16 vCPUs (AMD EPYC, Intel Xeon).", "random changes to structures, with no calculation: 7 s on 4 vCPUs (Intel Xeon).", "relaxations with a learned potential, and not DFT, 4 runs (100 atoms): 1 to 23 s each on one shared H100.", "r²SCAN+rVV10 relaxations of a coverage's candidates in our DFT code, with other functionals' single points (100 atoms): 5,168 s on 16 vCPUs (Intel Xeon).", "r²SCAN+rVV10 relaxations of the surfaces that products leave behind, in our DFT code, with other functionals' single points (96 atoms): 816 s on 16 vCPUs (Intel Xeon)."]}